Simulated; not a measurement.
{"formula": "CaZr(BO3)2", "space_group": "R-3", "property": "Seebeck coefficient against doping and temperature", "of": {"carriers": "electrons"}, "method": {"name": "Boltzmann equation at a constant relaxation time, on HSE06's bands with spin–orbit coupling, as our own script fitted them to its levels and r²SCAN's", "program": "The DFT code and BoltzTraP2 26.3.1", "known_error": "In our only tests with gaps over 1 eV in r²SCAN, on three oxides and TiCoSb, whose gaps reach 2.2 eV, it fell short of all 14 measured coefficients, typically by a third."}, "notes": ["BoltzTraP2 interpolated the bands from 135 k-points that symmetry leaves distinct, and misses further points near the edges by about 1 meV.", "Each mass is that of one parabolic band with as many electrons and the same conductivity or Seebeck coefficient.", "The values without an axis are for grains of all orientations side by side.", "While one sign of carrier conducts, the coefficient depends on how the relaxation time changes with energy, and not on its length. The second set of values has scattering in proportion to the density of states, which in doped crystals missed measurements by more, nearly always falling short, and sometimes had the wrong sign.", "Doping only moves the Fermi level in the static crystal's bands, which is crude at 10²¹ per cm³. Phonon drag and polarons are left out, and whether the crystal can be so doped or so heated isn't calculated.", "The remaining notes are on the crystal's structure and ground state.", "The gap in r²SCAN is typically 20 to 30% too narrow, by our tests."], "caution": "Some of these results are doubtful; see the notes after them.", "structure": {"cell": {"a": 4.938, "c": 16.123}, "sites": [["Ca", "3a", 0, 0, 0], ["Zr", "3b", 0, 0, 0.5], ["B", "6c", 0, 0, 0.2436], ["O", "18f", 0.0331, 0.2937, 0.2441]], "relaxed_in": "r²SCAN", "starting_structure": "a calculated one, made by putting other elements into a structure from the Materials Project or the Crystallography Open Database and relaxing it with the learned potential PET-OMat"}, "values": {"net_doping_per_cm3": [1e+18, 1e+19, 1e+20, 1e+21], "seebeck_coefficient_microvolt_per_K": {"300 K": [-673, -475, -280, -112], "600 K": [-757, -559, -362, -171], "900 K": [-796, -598, -400, -203]}, "seebeck_coefficient_with_scattering_by_density_of_states_microvolt_per_K": {"300 K": [-612, -414, -222, -62], "600 K": [-699, -501, -304, -116], "900 K": [-748, -549, -351, -157]}, "seebeck_coefficient_by_axis_microvolt_per_K": {"a": {"300 K": [-674, -476, -282, -114], "600 K": [-761, -562, -365, -174], "900 K": [-800, -601, -403, -207]}, "c": {"300 K": [-666, -468, -273, -102], "600 K": [-743, -544, -347, -154], "900 K": [-779, -581, -382, -184]}}, "conductivity_over_relaxation_time_1e18_per_ohm_m_s": {"300 K": [0.014, 0.14, 1.4, 12], "600 K": [0.011, 0.11, 1.1, 9.5], "900 K": [0.0078, 0.078, 0.78, 7.0]}, "conductivity_over_relaxation_time_by_axis_1e18_per_ohm_m_s": {"a": {"300 K": [0.017, 0.17, 1.6, 15], "600 K": [0.013, 0.13, 1.3, 12], "900 K": [0.0097, 0.097, 0.96, 8.8]}, "c": {"300 K": [0.0086, 0.086, 0.85, 7.2], "600 K": [0.0061, 0.061, 0.6, 5.2], "900 K": [0.0041, 0.041, 0.41, 3.6]}}, "fermi_level_above_the_conduction_band_bottom_eV": {"300 K": [-0.14, -0.08, -0.02, 0.08], "600 K": [-0.34, -0.22, -0.1, 0.04], "900 K": [-0.57, -0.39, -0.21, -0.02]}, "conductivity_mass_in_electron_masses": {"300 K": [2.0, 2.0, 2.0, 2.3], "600 K": [2.6, 2.6, 2.7, 3.0], "900 K": [3.6, 3.6, 3.6, 4.0]}, "seebeck_mass_in_electron_masses": {"300 K": [4.0, 4.0, 4.0, 4.1], "600 K": [3.9, 3.9, 3.8, 3.7], "900 K": [3.5, 3.5, 3.5, 3.3]}, "highest_power_factor_over_relaxation_time_1e10_W_per_m_K2_s": {"300 K": 16, "600 K": 28, "900 K": 29}, "doping_at_that_power_factor_per_cm3": {"300 K": 6e+20, "600 K": 9e+20, "900 K": 1e+21}, "seebeck_coefficient_at_that_power_factor_microvolt_per_K": {"300 K": -146, "600 K": -180, "900 K": -203}, "gap_of_these_bands_eV": 6.29}, "ground_state": {"method": "r²SCAN", "program": "dft", "energy_above_hull_meV_per_atom": 9, "magnetic_order": "none"}, "notes_on_the_results": {"notes": ["The bands are r²SCAN's, corrected by a fit to HSE06's own levels at 52 k-points. Near the edges the fit misses a point that is left out of it by about 2 meV, on average.", "The bands have a gap of 6.29 eV, against a gap of 5.05 eV in r²SCAN with spin–orbit coupling.", "Within 0.3 eV of their bottom, the conduction bands have minima at the zone-boundary point k = (0, 0.5, 1) (3 valleys). Here k is in the reciprocal axes of the conventional cell. Valleys with a barrier of under 15 meV between them count as one.", "The highest power factor is sought among the dopings of 10¹⁷ to 10²¹ per cm³ that give the coefficient the carriers' own sign, and leave the Fermi level within 0.5 eV of the gap. At 900 K it is still rising at one of those limits."]}, "run_times": {"this_property": ["r²SCAN+SOC single point with band energies, 3 runs (10 atoms, 98 k-points): from 6 s (bands at 14 k-points) to 12 s (bands at 74 k-points) on 16 vCPUs (AMD EPYC), summing to 29 s.", "Gaussian-process model of a hybrid's correction to the bands, 3 runs: 1 s each on 4 vCPUs (Intel Xeon), summing to 3 s.", "HSE06+SOC single point with band energies, 2 runs (10 atoms, 4×4×4 k-mesh, light settings): 52 s (bands at 21 k-points) and 58 s (bands at 17 k-points) on 16 vCPUs (AMD EPYC).", "BoltzTraP2, band interpolation and Boltzmann transport (10 atoms, 11 bands, 135 irreducible k-points): 7 s on 4 vCPUs (Intel Xeon).", "BoltzTraP2, band interpolation and search for valleys (10 atoms, 11 bands, 135 irreducible k-points): 2 s on 4 vCPUs (Intel Xeon).", "Together these used 38 vCPU-minutes."]}}